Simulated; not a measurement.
{"material": "amorphous TiO₂", "defect": "Ge in place of Ti", "method": "These results are calculated by density functional theory, in the hybrid HSE06 unless a key names another functional. The film is modelled by 6 periodic cells, with no surface, which were chosen from 8 for a low energy and a wide gap. First the learned potential PET-MAD-S 1.6 quenched them from the melt at about 50 K/ps, with springs to keep hot anions from pairing. r²SCAN then aged each by keeping whichever of over 100 local disturbances lowered it, and r²SCAN+rVV10 relaxed it to zero stress. Plain r²SCAN then relaxed its atoms once more. Each site is a random Ti atom of a cell. The film only relaxes about the defect, and isn't melted or annealed with it, so an impurity that was there during growth may be bonded otherwise. Our plane-wave PAW DFT code relaxed each charge at fixed volume and spin, first in r²SCAN (500 eV) from distorted starts and from the neighbouring charges' structures, and then in HSE06 (450 eV) from the best of those, at Γ. Spin–orbit coupling and zero-point motion are left out. Charged cells have Kumagai and Oba's correction, and vertical levels that of Gake et al., both in our own code, with the film's dielectric constants from perturbation theory in r²SCAN, at Γ in one to three of its cells.", "known_error": "In our tests, mostly on vacancies, H and main-group guests in oxides and nitrides, a site's thermodynamic level in HSE06 moved by 0.05 eV in VASP at the same structures (root mean square), by 0.2 in a cell four times as large, and by 0.2 with 60% more starts, which moved a mean of six sites by 0.1. Most hardly moved, and a few by 1 eV or more. Those starts moved HSE06's vertical levels by 0.4 eV, and formation energies in both HSE06 and r²SCAN by 0.2, apart from two sites in Si₃N₄. Where we compared them, HSE06's gaps of such cells lay from about 1.5 eV under measured ones (SiO₂ and AlN) to about 1 over (Nb₂O₅), so whether a level near an edge is in a real film's gap isn't settled.", "check_against_measurements": "In HSE06, eleven vertical levels in amorphous oxides were 0.9 eV from measured absorption, photoemission and detrapping energies (root mean square), which misses our bar of 0.6, though an absorption also has the attraction that these leave out. The error in a change was 1.2 eV, against 2.1 for predicting none. HSE06's thermodynamic levels in two silicate glasses failed against redox potentials in melts: under 80% of pairs were in order, and changes were worse than predicting none. A melt compensates each charge and these cells don't, and the errors follow the defect's charge, by about 1 eV for each unit.", "definitions": "A level is the Fermi level at which two relaxed charges are equal in energy, whatever barrier lies between them. A vertical level keeps the atoms of its first charge, and has no attraction between electron and hole. Each method's edges are its own highest filled and lowest empty levels of the same cell with nothing added. They can be tail states, and they and the film's own traps can lie on the miscoordinated atoms that a fast quench leaves. U is the level at which a charge gains an electron less that at which it loses one. It is given only at sites where every carrier is on or beside the defect, and the spin on the Ge changes in both steps with no bond between anions made or broken, so its mean needn't be the difference of the mean levels. A carrier counts as spread if under about half of it lies in a sphere of 15 atoms' volume. So small a cell can't hold a shallow, hydrogen-like state. A state with no unpaired electron is spin-restricted. Each method has its own state of each charge, which is the lowest that it found, except that one with a spread carrier has to be 0.7 eV lower to count, and one with a carrier trapped elsewhere 0.5 eV. Charges that weren't tried can be lower, as the film itself can trap further carriers. A bond is any contact within 0.45 Å of the covalent radii's sum that no third atom bridges at over 80°. Formation energies have the Fermi level at the method's own valence edge, and exchange atoms with Ge and ω-Ti. They leave out what the glass itself gained, where undoing the defect shows a gain. If the Ge held all the change, its formal valence would be the charge plus 4. An atom's spin or share is that in its Voronoi cell.", "charges_tried": ["+1", "0", "−1", "−2"], "site": "4 of 6", "place_angstrom": [4.72, 7.19, 5.14], "bonds_of_the_Ti_that_was_there_in_r2scan": "O at 1.80, O at 1.86, O at 1.95, O at 1.95, O at 2.12, O at 2.18 Å", "the_host_cells_atoms_by_number_of_bonds_in_r2scan": {"O": {"2": 16, "3": 46, "4": 10}, "Ti": {"4": 2, "5": 7, "6": 22, "7": 5}}, "structure_before_relaxing_made_from_the_r2scan_host": {"lattice_angstrom": [[10.589, 0.21, 0.247], [0.209, 10.843, 0.093], [0.248, 0.098, 10.787]], "positions_angstrom": {"O1": [4.36, 4.48, 0.69], "O2": [4.4, 3.55, 3.91], "O3": [6.6, 5.68, 9.8], "O4": [8.26, 1.69, 6.59], "O5": [0.23, 1.23, 9.55], "O6": [7.53, 3.65, 0.26], "O7": [5.27, 7.75, 9.95], "O8": [6.3, 8.4, 4.4], "O9": [2.71, 1.0, 9.96], "O10": [9.65, 1.86, 1.42], "O11": [5.15, 6.38, 3.42], "O12": [9.17, 4.1, 5.79], "O13": [9.73, 1.47, 4.36], "O14": [2.16, 7.64, 7.29], "O15": [6.7, 1.44, 4.33], "O16": [5.92, 8.26, 1.43], "O17": [1.65, 4.91, 0.65], "O18": [1.21, 3.0, 5.16], "O19": [9.97, 8.36, 7.82], "O20": [5.02, 11.01, 8.32], "O21": [1.53, 2.36, 2.55], "O22": [9.52, 4.67, 0.93], "O23": [6.15, 6.33, 6.13], "O24": [5.36, 10.74, 5.59], "O25": [3.48, 8.51, 4.7], "O26": [8.58, 3.46, 3.26], "O27": [1.55, 10.95, 1.4], "O28": [8.72, 2.81, 9.04], "O29": [8.7, 8.13, 2.75], "O30": [2.65, 4.91, 3.05], "O31": [4.94, 8.17, 7.07], "O32": [1.84, 6.01, 9.26], "O33": [10.25, 10.26, 3.14], "O34": [4.23, 5.68, 8.46], "O35": [10.91, 2.48, 7.53], "O36": [5.1, 2.55, 6.89], "O37": [10.17, 9.68, 0.49], "O38": [9.34, 7.13, 9.93], "O39": [0.26, 6.91, 0.8], "O40": [6.67, 3.71, 5.25], "O41": [6.74, 1.2, 0.63], "O42": [2.88, 9.31, 10.65], "O43": [2.73, 1.71, 7.47], "O44": [11.11, 8.79, 5.41], "O45": [5.82, 2.89, 9.52], "O46": [7.45, 5.16, 7.65], "O47": [3.3, 1.69, 4.91], "O48": [8.9, 10.67, 8.82], "O49": [8.42, 9.99, 5.31], "O50": [7.3, 6.3, 1.31], "O51": [4.2, 1.84, 1.37], "O52": [4.95, 10.31, 0.23], "O53": [2.67, 10.22, 6.71], "O54": [0.58, 3.67, 9.79], "O55": [10.02, 5.3, 8.28], "O56": [1.89, 4.13, 7.5], "O57": [6.98, 10.3, 2.7], "O58": [10.8, 6.26, 3.55], "O59": [3.26, 3.32, 9.47], "O60": [7.68, 5.84, 3.73], "O61": [0.97, 5.72, 5.89], "O62": [1.43, 8.18, 2.59], "O63": [10.82, 11.07, 6.74], "O64": [1.62, 10.93, 4.31], "O65": [6.15, 3.85, 2.23], "O66": [8.93, 6.74, 6.02], "O67": [0.88, 9.55, 8.85], "O68": [3.35, 6.85, 1.35], "O69": [7.35, 7.69, 8.48], "O70": [3.64, 5.91, 5.79], "O71": [7.95, 9.17, 10.67], "O72": [3.68, 9.83, 2.31], "Ti73": [6.67, 10.25, 0.93], "Ti74": [4.5, 4.93, 2.55], "Ti75": [3.33, 4.97, 10.17], "Ti76": [9.33, 1.34, 7.91], "Ti77": [10.54, 7.0, 5.12], "Ti78": [0.19, 1.1, 2.45], "Ti79": [3.29, 0.39, 0.86], "Ti80": [7.06, 7.41, 10.6], "Ti81": [7.59, 5.26, 5.56], "Ti82": [10.26, 8.7, 2.05], "Ti83": [9.67, 3.01, 10.75], "Ti84": [5.87, 6.61, 8.03], "Ti85": [2.47, 3.14, 3.86], "Ti86": [4.48, 9.92, 6.96], "Ti87": [1.69, 1.22, 5.97], "Ti88": [2.62, 5.83, 7.33], "Ti89": [1.63, 6.22, 1.99], "Ti90": [8.24, 2.57, 4.84], "Ti91": [4.11, 8.37, 0.59], "Ti92": [1.15, 9.03, 7.07], "Ti93": [7.24, 4.03, 9.18], "Ti94": [2.43, 9.41, 3.56], "Ti95": [5.74, 2.72, 0.76], "Ti96": [8.95, 6.79, 8.0], "Ti97": [1.48, 10.5, 10.35], "Ti98": [6.82, 10.24, 4.49], "Ti99": [10.8, 4.31, 6.84], "Ti100": [9.6, 9.2, 9.55], "Ti101": [10.9, 5.87, 10.48], "Ti102": [1.59, 2.42, 8.87], "Ti103": [5.2, 2.29, 5.07], "Ti104": [4.44, 1.93, 8.4], "Ti105": [7.01, 7.44, 2.92], "Ti106": [10.11, 10.49, 5.02], "Ti107": [7.96, 4.62, 2.05], "Ge108": [4.72, 7.19, 5.14]}}, "gap_in_hse06_ev": 4.23, "gap_in_r2scan_ev": 2.96, "levels": [{"charges": "+1/0", "above_valence_edge_in_hse06_ev": 1.14, "below_conduction_edge_in_hse06_ev": 3.09, "above_valence_edge_in_r2scan_ev": 0.42, "notes_on_hse06": ["Here the spin changes on the atoms beside the Ge, and hardly on the Ge itself."]}, {"charges": "0/−1", "above_valence_edge_in_hse06_ev": 3.42, "below_conduction_edge_in_hse06_ev": 0.81, "above_valence_edge_in_r2scan_ev": 2.87, "notes_on_hse06": ["Here a carrier lies mainly on the film's atoms beyond the defect's first neighbours at charge −1, in a trap that the film has anyway or that the defect made."]}, {"charges": "−1/−2", "above_valence_edge_in_hse06_ev": 3.61, "below_conduction_edge_in_hse06_ev": 0.62, "above_valence_edge_in_r2scan_ev": 2.99, "notes_on_hse06": ["Here a carrier lies mainly on the film's atoms beyond the defect's first neighbours at charge −1 and −2, in a trap that the film has anyway or that the defect made."]}], "vertical_levels": [{"from_charge": "+1", "to_charge": "0", "above_valence_edge_in_hse06_ev": 2.79, "below_conduction_edge_in_hse06_ev": 1.44}], "states_in_hse06": [{"charge": "+1", "unpaired_electrons": 1, "carriers": "on or beside the defect", "lowest_of_the_charges_tried_at_fermi_levels": "below 1.14 eV", "formation_energy_in_r2scan_ev": 4.31, "correction_included_in_hse06_ev": 0.01, "bonds_of_the_added_Ge": "O at 1.79, O at 1.84, O at 1.87, O at 1.92, O at 1.92, O at 2.05 Å", "atoms_with_most_spin": [{"atom": "O70", "spin": 0.89, "from_the_added_atom_angstrom": 1.9, "bonds": "Ge at 1.92, Ti at 2.07 Å"}], "other_minima": [{"uncorrected_energy_over_this_in_hse06_ev": 0.65, "unpaired_electrons": 1}], "unpaired_electrons_tried_in_either_method": [1], "starts": {"HSE06": 3, "r²SCAN": 9}, "largest_force_ev_per_angstrom": 0.022, "relaxed_positions_of_atoms_that_moved_over_0.15_angstrom": {"O23": [6.03, 6.23, 6.07], "O55": [9.93, 5.23, 8.14], "Ti88": [2.53, 5.86, 7.51], "Ge108": [4.89, 7.32, 5.13]}}, {"charge": "0", "unpaired_electrons": 0, "lowest_of_the_charges_tried_at_fermi_levels": "above 1.14 eV and below 3.42 eV", "formation_energy_in_r2scan_ev": 4.73, "bonds_of_the_added_Ge": "O at 1.81, O at 1.83, O at 1.84, O at 1.90, O at 1.94, O at 2.12 Å", "unpaired_electrons_tried_in_either_method": [0], "starts": {"HSE06": 1, "r²SCAN": 7}, "largest_force_ev_per_angstrom": 0.036, "relaxed_positions_of_atoms_that_moved_over_0.15_angstrom": {"O24": [5.34, 10.59, 5.62]}}, {"charge": "−1", "unpaired_electrons": 1, "carriers": "some trapped elsewhere in the film", "lowest_of_the_charges_tried_at_fermi_levels": "above 3.42 eV and below 3.61 eV", "formation_energy_in_r2scan_ev": 7.6, "correction_included_in_hse06_ev": 0.07, "bonds_of_the_added_Ge": "O at 1.81, O at 1.83, O at 1.84, O at 1.91, O at 1.94, O at 2.10 Å", "atoms_with_most_spin": [{"atom": "Ti87", "spin": 0.86, "from_the_added_atom_angstrom": 5.7, "bonds": "O at 2.01, O at 2.07, O at 2.09, O at 2.11, O at 2.14, O at 2.19, O at 2.28 Å"}], "other_minima": [{"uncorrected_energy_over_this_in_hse06_ev": 0.34, "unpaired_electrons": 1}], "unpaired_electrons_tried_in_either_method": [1], "starts": {"HSE06": 2, "r²SCAN": 9}, "largest_force_ev_per_angstrom": 0.05, "relaxed_positions_of_atoms_that_moved_over_0.15_angstrom": {"O24": [5.33, 10.56, 5.61], "O47": [3.44, 1.74, 4.82]}}, {"charge": "−2", "unpaired_electrons": 2, "carriers": "some trapped elsewhere in the film", "lowest_of_the_charges_tried_at_fermi_levels": "above 3.61 eV", "formation_energy_in_r2scan_ev": 10.59, "correction_included_in_hse06_ev": 0.16, "bonds_of_the_added_Ge": "O at 1.81, O at 1.83, O at 1.83, O at 1.90, O at 1.94, O at 2.12 Å", "atoms_with_most_spin": [{"atom": "Ti87", "spin": 0.86, "from_the_added_atom_angstrom": 5.6, "bonds": "O at 2.01, O at 2.09, O at 2.09, O at 2.12, O at 2.12, O at 2.19, O at 2.27 Å"}, {"atom": "Ti93", "spin": 0.82, "from_the_added_atom_angstrom": 5.7, "bonds": "O at 1.93, O at 1.94, O at 1.99, O at 2.00, O at 2.09 Å"}], "other_minima": [{"uncorrected_energy_over_this_in_hse06_ev": 0.88, "unpaired_electrons": 0}, {"uncorrected_energy_over_this_in_hse06_ev": 1.3, "unpaired_electrons": 0, "carriers": "on or beside the defect"}], "unpaired_electrons_tried_in_either_method": [0, 2], "starts": {"HSE06": 3, "r²SCAN": 18}, "largest_force_ev_per_angstrom": 0.038, "relaxed_positions_of_atoms_that_moved_over_0.15_angstrom": {"O2": [4.42, 3.69, 3.96], "O6": [7.54, 3.52, 0.33], "O24": [5.33, 10.56, 5.62], "O47": [3.45, 1.74, 4.84]}}]}